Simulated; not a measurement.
{"formula": "Sr2(VO)3(SeO3)5", "space_group": "Pnma", "property": "the band gap in LAK, TASK, mTASK or HLE17, semilocal stand-ins for a hybrid", "method": {"name": "a meta-GGA made for gaps, starting from the crystal as relaxed in r²SCAN+U (U = 1 eV on V)", "program": "VASP 6.6.1", "settings": {"functional": "TASK"}, "run_in": "TASK", "in_general": "Each meta-GGA is self-consistent on the ground state's structure and magnetic order, without spin–orbit coupling. Against measured gaps, our mean signed errors for s–p semiconductors and for insulators over 4.5 eV were: TASK +0.1 and −0.5 eV, mTASK +0.4 and +0.5, LAK −0.2 and −2.4, HLE17 −0.3 and −1.7, and r²SCAN −0.6 and −2.5. All were low for oxides with empty d shells, and TASK averaged −0.7 in oxides and fluorides. VASP gives the levels, and our own scripts find the band edges. Any check in GPAW calls Libxc through a wrapper of our own for LAK and HLE17, and makes some of its PAW files afresh."}, "structure": {"cell": {"a": 16.825, "b": 10.676, "c": 9.076}, "sites": [["Sr", "4c", 0.1906, 0.25, 0.1056], ["Sr", "4c", 0.2811, 0.25, 0.6421], ["V", "4c", 0.4781, 0.25, 0.5213], ["V", "8d", 0.1591, 0.5072, 0.4666], ["Se", "4c", 0.0615, 0.25, 0.5993], ["Se", "8d", 0.0476, 0.0193, 0.1816], ["Se", "8d", 0.1844, 0.5205, 0.8189], ["O", "4c", 0.0418, 0.25, 0.7785], ["O", "4c", 0.432, 0.25, 0.366], ["O", "8d", 0.0598, 0.1151, 0.0296], ["O", "8d", 0.086, 0.6028, 0.4551], ["O", "8d", 0.0913, 0.6151, 0.1174], ["O", "8d", 0.1231, 0.0855, 0.2795], ["O", "8d", 0.1311, 0.13, 0.5996], ["O", "8d", 0.2164, 0.5667, 0.646], ["O", "8d", 0.2395, 0.62, 0.9191], ["O", "8d", 0.248, 0.1052, 0.8581]], "relaxed_in": "r²SCAN+U (U = 1 eV on V)", "starting_structure": "a measured one from the Crystallography Open Database"}, "values": {"band_gap_in_TASK_in_eV": 1.78, "excess_of_the_least_direct_gap_over_the_band_gap_in_TASK_in_eV": 0}, "notes_on_the_results": {"notes": ["Band gap in TASK, by VASP, on the structure and in the magnetic order that r²SCAN+U gave: 1.78 eV, direct, at the zone-boundary point k = (0, 0.5, 0). It has no U, but was started by a run in r²SCAN with one, in the ground state's filling of the d orbitals, and kept that filling. Here k is in the reciprocal axes of the conventional cell.", "Band gap in r²SCAN+U itself, by our DFT code in the ground state: 2.42 eV, direct, at Γ.", "Moments within atomic spheres in TASK: V 0.79 μB (r²SCAN+U has 0.72), O 0.00 to 0.18 μB (r²SCAN+U has 0.00 to 0.12)."]}, "run_times": {"this_calculation": ["VASP, TASK ground state and band-edge search, including its r²SCAN+U start (112 atoms, 8 k-points, spin-polarised): 17 h on 60 vCPUs (Intel Xeon)."]}}